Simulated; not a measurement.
{"formula": "Ca2In5Bi", "space_group": "Pbam", "property": "optical response and colour of a metal", "method": {"name": "r²SCAN", "program": "dft", "known_error": "In our tests on 21 metals, its reflectance near 633 nm missed the measured one by 4 percentage points in the median, but by 19 to 28 in copper, TiN and AuAl₂, and in an earlier test by 38 in VN."}, "notes": ["The spectrum is that of independent particles, without local fields or spin–orbit coupling. The free electrons' damping isn't calculated, but taken as 0.1 eV. The transitions between bands are smeared by 0.1 eV, and their lifetimes, which would smooth peaks and dips, are left out.", "A reflectance is a flat surface's at normal incidence, and the colour is that of its mirror reflection in daylight. They and ε are means over polarisations. The film is free-standing and has that mean ε, and the sunlight is AM1.5G. The sphere is far smaller than the wavelength, and a value for a range is a mean over photon energy.", "The lowest plasmon is taken as the first energy at which ε₁ rises through zero with an ε₂ under 2, or under 5 if that zero is sharp. The strongest peak of energy loss can lie far higher. Over 8 eV ε₁ often grazes zero, so the plasmon can be many eV wide, and another zero could have counted. Its energy hasn't been tested against measurement."], "values": {"unscreened_plasma_energy_of_free_electrons_eV": 5.42, "least_unscreened_plasma_energy_over_polarisations_eV": 5.33, "polarisation_of_plasmon_and_onset": "none, as they are those of the mean ε", "lowest_plasmon_eV": 11.42, "interband_onset_eV": null, "reflectance_percent": {"450 nm": 77, "550 nm": 78, "633 nm": 79, "650 nm": 80}, "permittivity_at_633_nm": {"ε1": -22, "ε2": 16}, "interband_ε2": {"0.5 eV": 144, "0.75 eV": 74, "1 eV": 50, "1.25 eV": 34, "1.5 eV": 26, "2 eV": 15, "3 eV": 6.2, "5 eV": 4.4}, "plasmonic_quality_−ε1/ε2_at_633_nm": 1.4, "colour_CIELAB": {"L*": 91, "a*": 0, "b*": 1, "C*": 1}, "sunlight_absorbed_by_an_opaque_piece_percent": 19, "daylight_through_a_10_nm_film_percent": 23, "width_of_hyperbolic_range_eV": 0.0, "absorption_of_a_small_sphere_in_water_um2_per_um3": {"400 to 700 nm": 12, "700 to 1350 nm": 2.2}, "mean_interband_ε2_from_800_to_2500_nm": 57}, "structure": {"cell": {"a": 6.764, "b": 13.533, "c": 4.681}, "sites": [["Ca", "4g", 0.2303, 0.3799, 0], ["In", "2b", 0, 0, 0.5], ["In", "4g", 0.2217, 0.1345, 0], ["In", "4h", 0.0249, 0.7531, 0.5], ["Bi", "2d", 0, 0.5, 0.5]], "relaxed_in": "r²SCAN", "starting_structure": "a calculated one from the Alexandria database"}, "ground_state": {"method": "r²SCAN", "program": "dft", "energy_above_hull_meV_per_atom": 50, "magnetic_order": "none"}, "notes_on_the_results": {"notes": ["The free electrons' plasma energy is 5.42 eV (5.4 along a, 5.5 along b and 5.3 along c). With the transitions between bands, the lowest plasmon lies at 11.42 eV, where the mean ε₁ rises through zero and ε₂, with the free electrons' part, is 0.24.", "The mean ε₂ of the transitions between bands is already over 1 at 0.3 eV, the lowest energy that is looked at, so no onset is given. A clear window, in which it stays under 1 just above the plasmon, is looked for only where the plasmon lies under 5 eV.", "At 633 nm, depending on the polarisation, it reflects 81% along a, 80% along b and 78% along c, a contrast of 3 points.", "The absorption of a small sphere of it in water has no strong, clear peak between 0.5 and 5 eV, but rises to 119 μm² per μm³ by 5 eV. The sphere's plasmon needs ε₁ near −3.5 and a small ε₂."]}, "run_times": {"this_property": ["r²SCAN single point with independent-particle optics (16 atoms, 140 k-points, 70-point k-mesh for the optics, 241 bands, k·p interpolation between the k-points): 11 min on 4 vCPUs (Intel Xeon)."]}}